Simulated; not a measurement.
{"material": "amorphous Si₉₁B₉ oxynitride with 24% N", "nominal_atomic_percent": {"B": 3.28, "N": 15.26, "O": 48.32, "Si": 33.14}, "how_its_cells_were_made": "The learned potential PET-MAD-S 1.6 cooled 6 melts of about 101 atoms (starting temperature 4300 to 4500 K) at 120 K/ps, with its pressure corrected to DFT's, to 45% of their starting temperature, and then to 300 K in a few ps. VASP, in r²SCAN+rVV10 without spin, then relaxed each glass's atoms and volume at 0 K. Springs kept the hot anions from pairing. So fast a quench leaves more disorder than a real glass has, and the composition may really crystallise or unmix.", "caution": "Some of these results are doubtful; see the notes after them.", "cell": "Number 6 of 6. One cell's values scatter about the glass's.", "atoms_in_the_cell": {"B": 4, "N": 16, "O": 50, "Si": 34}, "structure": {"method": "A learned potential's quench, last relaxed in r²SCAN+rVV10 by our DFT code.", "cubic_cell_side_angstrom": 11.236, "positions_angstrom": {"B": [[2.58, 5.13, 10.89], [6.2, 3.92, 7.78], [2.5, 1.43, 10.57], [3.96, 7.85, 4.85]], "N": [[4.21, 2.07, 6.99], [5.41, 3.06, 0.47], [6.33, 9.38, 10.16], [1.48, 0.53, 10.73], [3.0, 4.9, 1.01], [9.68, 3.03, 7.28], [2.42, 2.41, 5.06], [5.75, 0.94, 9.54], [6.8, 3.1, 6.65], [4.12, 8.72, 5.82], [8.67, 9.61, 8.36], [10.25, 0.93, 9.18], [0.4, 5.0, 4.95], [10.16, 0.29, 6.81], [5.74, 3.29, 8.98], [6.87, 7.36, 0.96]], "O": [[4.25, 8.09, 0.16], [6.98, 6.33, 3.57], [7.42, 6.87, 6.14], [1.53, 7.32, 5.8], [7.33, 4.75, 1.55], [2.22, 0.69, 2.93], [2.89, 9.79, 1.57], [0.34, 10.23, 2.24], [7.09, 2.39, 2.66], [9.05, 9.41, 2.02], [6.98, 7.38, 8.64], [5.84, 1.28, 4.78], [1.36, 5.41, 7.7], [10.1, 5.75, 6.85], [0.13, 10.02, 8.89], [4.84, 3.63, 4.79], [2.97, 5.04, 5.93], [0.33, 7.48, 8.83], [10.61, 4.93, 9.25], [2.22, 7.08, 1.99], [2.61, 4.66, 3.47], [8.13, 5.09, 8.22], [3.77, 6.98, 3.92], [1.55, 5.89, 10.41], [8.88, 4.24, 5.09], [1.13, 1.89, 7.37], [11.02, 7.92, 1.07], [2.09, 9.48, 4.03], [3.95, 10.47, 10.55], [8.35, 1.75, 4.92], [7.71, 8.72, 4.25], [9.53, 10.56, 4.29], [3.3, 4.27, 10.08], [2.42, 8.99, 7.95], [7.69, 2.53, 11.2], [7.33, 11.1, 3.18], [10.36, 10.33, 11.2], [2.75, 11.13, 6.51], [9.4, 6.68, 4.5], [4.97, 5.76, 2.17], [0.26, 7.74, 3.58], [4.77, 10.19, 8.03], [1.85, 8.81, 10.5], [0.67, 2.92, 3.08], [0.13, 9.46, 5.68], [0.24, 5.45, 2.26], [3.18, 1.66, 9.32], [2.94, 2.18, 0.41], [5.81, 5.23, 7.49], [0.35, 0.8, 4.69]], "Si": [[3.14, 9.32, 0.07], [7.47, 8.84, 9.03], [6.3, 2.39, 10.33], [1.89, 10.37, 2.67], [3.8, 3.54, 0.3], [7.1, 6.18, 7.55], [9.67, 4.63, 7.97], [5.2, 10.59, 9.56], [1.41, 1.69, 3.89], [4.62, 1.99, 8.65], [0.62, 7.05, 2.15], [1.24, 8.8, 9.0], [9.99, 5.4, 5.27], [10.74, 1.68, 7.67], [7.85, 7.16, 4.61], [1.52, 5.73, 6.13], [10.66, 10.89, 5.35], [8.41, 2.96, 6.02], [5.85, 8.21, 0.09], [10.5, 9.46, 1.31], [2.57, 1.52, 6.59], [7.18, 1.32, 3.86], [5.43, 2.47, 5.8], [0.67, 5.91, 9.07], [0.88, 4.48, 3.38], [3.27, 3.89, 4.86], [0.04, 0.09, 10.26], [8.39, 9.9, 3.41], [1.03, 8.48, 4.78], [6.55, 6.1, 2.03], [3.55, 9.74, 7.0], [9.89, 10.69, 8.26], [3.39, 5.96, 2.37], [6.91, 3.22, 1.29]]}}, "density": {"method": "The volume that VASP's r²SCAN+rVV10 gave after the learned potential's quench.", "known_error": "It was 4% from the measured density (root mean square) in 45 oxide glasses and dense films.", "g_per_cm3": 2.37}, "thermal_conductivity": {"method": "Calculated by the harmonic theory of Allen and Feldman, in r²SCAN+rVV10 without spin, by our plane-wave PAW DFT code. That relaxed the cell's atoms again at its volume, to 0.003 eV/Å, and found its force constants by perturbation theory, at 500 eV and Γ. They were interpolated to 4×4×4 wavevectors, with the long-ranged forces of the Born charges. A mode's diffusivity sums its couplings to the others by the heat flux, and we gave that sum's delta function a Gaussian's standard deviation of 1.5 meV, which is four spacings of the lower half of the modes. The modes have Bose–Einstein statistics, and the structure is frozen at every temperature. Anharmonicity, the long free paths of sound waves, any electrons' heat and a film's interfaces are left out.", "known_error": "It usually reads low, and it failed its check on films. For about 55 bulk oxide glasses at room temperature, it gave a median 0.8 of the measured value, and 0.65 to 1.1 for eight in ten. About a quarter of those were measured as diffusivities, which we multiplied by our own heat capacities. For 19 oxide and nitride films the median was 0.8 too, but that range was 0.5 to 1.6, and it predicted the changes between one laboratory's films no better than assuming none. In–Zn and In–Ga–Zn oxides read 0.45 to 0.75, and no oxide of Hf or Zr could be checked. Other temperatures are nearly unchecked, and the cold values can be much lower still, as Si₃N₄'s was at 100 K.", "at_300_k_w_per_m_k": 0.927, "along_x_y_and_z_at_300_k_w_per_m_k": [0.754, 1.09, 0.941], "by_temperature_w_per_m_k": {"100 K": 0.414, "150 K": 0.606, "200 K": 0.745, "250 K": 0.848, "300 K": 0.927, "400 K": 1.04, "500 K": 1.11, "600 K": 1.15}}, "dielectric_response": {"method": "Perturbation theory in r²SCAN+rVV10 by our DFT code, on a shifted 2×2×2 mesh, with the ions' part from the harmonic modes at Γ. One soft mode can dominate that part in a cell.", "known_error": "These weren't themselves checked against measurements. In 356 oxide cells both constants were a median 2% above those of a method in VASP, whose static constant erred by about 25% against measured oxides. That one was 1.6 to 1.8 times too high for five of nine films with much La or Zr, and only 0.4 to 0.6 of the four highest measured constants, those of Nb₂O₅, SrTa₂O₆, LaLuO₃ and a bismuth borate.", "electronic_dielectric_constant": 2.54, "static_dielectric_constant": 4.77, "mean_born_charges_e": {"B": 2.12, "N": -1.99, "O": -1.7, "Si": 3.19}}, "notes_on_the_results": {"caution": ["In this cell, as last relaxed in r²SCAN+rVV10 by our DFT code, boron has only two neighbours within 2 Å at 1 of 4 sites. The learned potential's fast quench often leaves such atoms, which a real glass needn't have. In r²SCAN+rVV10, cells with them typically have a harmonic mode at 1,800 to 2,100 cm⁻¹, which cells without them lack."]}, "run_times": ["r²SCAN+rVV10 relaxation, perturbation theory with a field and Allen–Feldman sums in our DFT code (104 atoms): 462 s on 16 vCPUs (AMD EPYC)."]}